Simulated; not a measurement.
{"series": "Responses to fields and strains: Hf0.5Zr0.5O2 with 4 X on cation sites and 4 F on anion sites, in a cell of 32 formula units, stress-free", "what_changes": "the element X", "about": "These values are gathered from the members' own records, and the series may have further members that aren't given here. A pair of members is compared in the methods that have both. The methods disagree on it if two put it in opposite orders, each by more than any stated margin, and it's otherwise too close to tell if one is within that margin. Signs are counted likewise. A percentage is null where the mean size is within the margin. Agreement between methods doesn't show that they're right.", "quantities": [{"quantity": "the polar phase's mean static permittivity", "methods_and_checks": ["DFT, for one domain at 0 K, from structures that the learned potential PET-MAD proposed. Each functional has its own relaxations. Against measurements, the static permittivity of stress-free cells in r²SCAN+rVV10 had errors of −31 to +145% (8 values) in HfO2 and its alloys and −11 to +27% (6 values) in ZrO2 and its alloys."], "members": [{"member": "Al", "note": "Its own record lists a doubt. Of two searches for the stress-free polar phase, before any neutral vacancy was added, the less distorted cell was kept, which lay 17% of the way to another phase or variant. The other, at 40%, was 10 meV per formula unit lower in r²SCAN+rVV10.", "r²SCAN+rVV10": 24.3, "r²SCAN": 25.7, "PBEsol": 25.5, "LDA": 23.9, "HSE06": 25.3}, {"member": "Y", "r²SCAN+rVV10": 21.8, "r²SCAN": 22.5, "PBEsol": 23.1, "LDA": 21.7, "HSE06": 21.8}, {"member": "La", "r²SCAN+rVV10": 23.9, "r²SCAN": 24.8, "PBEsol": 25.4, "LDA": 23.9, "HSE06": 24.2}, {"member": "Gd", "r²SCAN+rVV10": 22.2, "r²SCAN": 22.9, "PBEsol": 23.4, "LDA": 22.0, "HSE06": 22.2}], "agreement": {"margin": 0.2, "all methods": {"on_each_member's_sign": {"agree": 4, "disagree": 0}, "on_each_pair's_order": {"agree": 5, "disagree": 0, "too_close_to_tell": 1}}, "r²SCAN against r²SCAN+rVV10": {"on_each_member's_sign": {"agree": 4, "disagree": 0}, "on_each_pair's_order": {"agree": 6, "disagree": 0}, "mean_difference": 0.925, "mean_absolute_difference_as_percent_of_the_mean_size": 4.0, "mean_absolute_difference_in_changes_between_members_as_percent_of_their_mean_size": 25.0}, "PBEsol against r²SCAN+rVV10": {"on_each_member's_sign": {"agree": 4, "disagree": 0}, "on_each_pair's_order": {"agree": 5, "disagree": 0, "too_close_to_tell": 1}, "mean_difference": 1.3, "mean_absolute_difference_as_percent_of_the_mean_size": 5.6, "mean_absolute_difference_in_changes_between_members_as_percent_of_their_mean_size": 10.9}, "LDA against r²SCAN+rVV10": {"on_each_member's_sign": {"agree": 4, "disagree": 0}, "on_each_pair's_order": {"agree": 5, "disagree": 0, "too_close_to_tell": 1}, "mean_difference": -0.175, "mean_absolute_difference_as_percent_of_the_mean_size": 0.8, "mean_absolute_difference_in_changes_between_members_as_percent_of_their_mean_size": 14.1}, "HSE06 against r²SCAN+rVV10": {"on_each_member's_sign": {"agree": 4, "disagree": 0}, "on_each_pair's_order": {"agree": 6, "disagree": 0}, "mean_difference": 0.325, "mean_absolute_difference_as_percent_of_the_mean_size": 1.4, "mean_absolute_difference_in_changes_between_members_as_percent_of_their_mean_size": 35.9}}}, {"quantity": "the polar phase's e33, in C/m²", "methods_and_checks": ["DFT, for one domain at 0 K, from structures that the learned potential PET-MAD proposed. Each functional has its own relaxations. Signs are for an axis along the polarisation, as counted from the fluorite structure. This quantity wasn't checked against measurements in HfO2 or ZrO2."], "members": [{"member": "Al", "note": "Its own record lists a doubt. Of two searches for the stress-free polar phase, before any neutral vacancy was added, the less distorted cell was kept, which lay 17% of the way to another phase or variant. The other, at 40%, was 10 meV per formula unit lower in r²SCAN+rVV10.", "r²SCAN+rVV10": -1.72, "r²SCAN": -1.94, "PBEsol": -1.61, "LDA": -1.63, "HSE06": -2.22}, {"member": "Y", "r²SCAN+rVV10": -1.35, "r²SCAN": -1.21, "PBEsol": -1.24, "LDA": -1.41, "HSE06": -1.18}, {"member": "La", "r²SCAN+rVV10": -1.38, "r²SCAN": -1.31, "PBEsol": -1.28, "LDA": -1.39, "HSE06": -1.35}, {"member": "Gd", "r²SCAN+rVV10": -1.43, "r²SCAN": -1.27, "PBEsol": -1.3, "LDA": -1.48, "HSE06": -1.22}], "agreement": {"margin": 0.015, "all methods": {"on_each_member's_sign": {"agree": 4, "disagree": 0}, "on_each_pair's_order": {"agree": 4, "disagree": 2}}, "r²SCAN against r²SCAN+rVV10": {"on_each_member's_sign": {"agree": 4, "disagree": 0}, "on_each_pair's_order": {"agree": 5, "disagree": 1}, "mean_difference": 0.0375, "mean_absolute_difference_as_percent_of_the_mean_size": 10.0, "mean_absolute_difference_in_changes_between_members_as_percent_of_their_mean_size": 104.3}, "PBEsol against r²SCAN+rVV10": {"on_each_member's_sign": {"agree": 4, "disagree": 0}, "on_each_pair's_order": {"agree": 6, "disagree": 0}, "mean_difference": 0.112, "mean_absolute_difference_as_percent_of_the_mean_size": 7.7, "mean_absolute_difference_in_changes_between_members_as_percent_of_their_mean_size": 7.8}, "LDA against r²SCAN+rVV10": {"on_each_member's_sign": {"agree": 4, "disagree": 0}, "on_each_pair's_order": {"agree": 5, "disagree": 1}, "mean_difference": -0.0075, "mean_absolute_difference_as_percent_of_the_mean_size": 3.6, "mean_absolute_difference_in_changes_between_members_as_percent_of_their_mean_size": 42.2}, "HSE06 against r²SCAN+rVV10": {"on_each_member's_sign": {"agree": 4, "disagree": 0}, "on_each_pair's_order": {"agree": 5, "disagree": 1}, "mean_difference": -0.0225, "mean_absolute_difference_as_percent_of_the_mean_size": 15.5, "mean_absolute_difference_in_changes_between_members_as_percent_of_their_mean_size": 195.7}}}, {"quantity": "the polar phase's d33 with its plane clamped, in pm/V", "methods_and_checks": ["DFT, for one domain at 0 K, from structures that the learned potential PET-MAD proposed. Each functional has its own relaxations. Signs are for an axis along the polarisation, as counted from the fluorite structure. This quantity wasn't checked against measurements in HfO2 or ZrO2."], "members": [{"member": "Al", "note": "Its own record lists a doubt. Of two searches for the stress-free polar phase, before any neutral vacancy was added, the less distorted cell was kept, which lay 17% of the way to another phase or variant. The other, at 40%, was 10 meV per formula unit lower in r²SCAN+rVV10. The polar phase's softest strain has a modulus of 49 GPa in r²SCAN+rVV10, 37 GPa in r²SCAN, 46 GPa in PBEsol, 54 GPa in LDA and 28 GPa in HSE06, so the constants d that involve it are uncertain.", "r²SCAN+rVV10": -4.55, "r²SCAN": -5.27, "PBEsol": -4.43, "LDA": -4.29, "HSE06": -6.27}, {"member": "Y", "r²SCAN+rVV10": -3.67, "r²SCAN": -3.28, "PBEsol": -3.47, "LDA": -3.79, "HSE06": -3.1}, {"member": "La", "r²SCAN+rVV10": -3.82, "r²SCAN": -3.65, "PBEsol": -3.62, "LDA": -3.75, "HSE06": -3.72}, {"member": "Gd", "r²SCAN+rVV10": -3.99, "r²SCAN": -3.52, "PBEsol": -3.73, "LDA": -4.09, "HSE06": -3.3}], "agreement": {"margin": 0.05, "all methods": {"on_each_member's_sign": {"agree": 4, "disagree": 0}, "on_each_pair's_order": {"agree": 4, "disagree": 1, "too_close_to_tell": 1}}, "r²SCAN against r²SCAN+rVV10": {"on_each_member's_sign": {"agree": 4, "disagree": 0}, "on_each_pair's_order": {"agree": 5, "disagree": 1}, "mean_difference": 0.0775, "mean_absolute_difference_as_percent_of_the_mean_size": 10.9, "mean_absolute_difference_in_changes_between_members_as_percent_of_their_mean_size": 134.9}, "PBEsol against r²SCAN+rVV10": {"on_each_member's_sign": {"agree": 4, "disagree": 0}, "on_each_pair's_order": {"agree": 6, "disagree": 0}, "mean_difference": 0.195, "mean_absolute_difference_as_percent_of_the_mean_size": 4.9, "mean_absolute_difference_in_changes_between_members_as_percent_of_their_mean_size": 14.9}, "LDA against r²SCAN+rVV10": {"on_each_member's_sign": {"agree": 4, "disagree": 0}, "on_each_pair's_order": {"agree": 5, "disagree": 0, "too_close_to_tell": 1}, "mean_difference": 0.0275, "mean_absolute_difference_as_percent_of_the_mean_size": 3.4, "mean_absolute_difference_in_changes_between_members_as_percent_of_their_mean_size": 46.6}, "HSE06 against r²SCAN+rVV10": {"on_each_member's_sign": {"agree": 4, "disagree": 0}, "on_each_pair's_order": {"agree": 5, "disagree": 1}, "mean_difference": -0.09, "mean_absolute_difference_as_percent_of_the_mean_size": 19.2, "mean_absolute_difference_in_changes_between_members_as_percent_of_their_mean_size": 274.0}}}, {"quantity": "the tetragonal phase's mean static permittivity", "methods_and_checks": ["DFT, for one domain at 0 K, from structures that the learned potential PET-MAD proposed. Each functional has its own relaxations. Against measurements, the static permittivity of stress-free cells in r²SCAN+rVV10 had errors of −31 to +145% (8 values) in HfO2 and its alloys and −11 to +27% (6 values) in ZrO2 and its alloys."], "members": [{"member": "Al", "note": "In every method the tetragonal cell has distorted with the cell's own period, and only 29 to 54% of the Hf and Zr that could have eight bonds keep them. That can halve its permittivity.", "r²SCAN+rVV10": 35.0, "r²SCAN": 33.1, "PBEsol": 35.8, "LDA": 32.1, "HSE06": 30.9}, {"member": "Y", "note": "In r²SCAN+rVV10, r²SCAN, PBEsol and HSE06 the tetragonal cell has distorted with the cell's own period, and only 29 to 75% of the Hf and Zr that could have eight bonds keep them. That can halve its permittivity. In r²SCAN+rVV10 the tetragonal cell would deform if it were wholly free, so its permittivity is only that of a held cell. The other methods weren't tested for that. The tetragonal phase's ions don't respond linearly to fields of ±1 MV/cm in r²SCAN+rVV10, so its linear values may hold only for much smaller ones. The tetragonal phase's atoms moved further after its cell was relaxed, which leaves a stress of 2.3 GPa in PBEsol.", "PBEsol": 31.2, "LDA": 40.7, "HSE06": 27.3}, {"member": "La", "note": "In every method the tetragonal cell has distorted with the cell's own period, and only 18 to 39% of the Hf and Zr that could have eight bonds keep them. That can halve its permittivity.", "r²SCAN+rVV10": 30.2, "r²SCAN": 31.0, "PBEsol": 31.2, "LDA": 30.6, "HSE06": 25.2}, {"member": "Gd", "note": "In r²SCAN, PBEsol and HSE06 the tetragonal cell has distorted with the cell's own period, and only 71 to 79% of the Hf and Zr that could have eight bonds keep them. That can halve its permittivity.", "r²SCAN+rVV10": 38.1, "r²SCAN": 43.6, "PBEsol": 41.7, "LDA": 35.8, "HSE06": 44.4}]}, {"quantity": "the monoclinic phase's mean static permittivity", "methods_and_checks": ["DFT, for one domain at 0 K, from structures that the learned potential PET-MAD proposed. Each functional has its own relaxations. Against measurements, the static permittivity of stress-free cells in r²SCAN+rVV10 had errors of −31 to +145% (8 values) in HfO2 and its alloys and −11 to +27% (6 values) in ZrO2 and its alloys."], "members": [{"member": "Al", "r²SCAN+rVV10": 17.6, "r²SCAN": 18.0, "PBEsol": 18.5, "LDA": 17.5, "HSE06": 17.7}, {"member": "Y", "r²SCAN+rVV10": 17.5, "r²SCAN": 17.9, "PBEsol": 18.4, "LDA": 17.4, "HSE06": 17.4}, {"member": "La", "r²SCAN+rVV10": 19.7, "r²SCAN": 20.2, "PBEsol": 20.5, "LDA": 19.3, "HSE06": 19.6}, {"member": "Gd", "r²SCAN+rVV10": 17.9, "r²SCAN": 18.3, "PBEsol": 18.7, "LDA": 17.7, "HSE06": 17.7}], "agreement": {"margin": 0.2, "all methods": {"on_each_member's_sign": {"agree": 4, "disagree": 0}, "on_each_pair's_order": {"agree": 4, "disagree": 0, "too_close_to_tell": 2}}, "r²SCAN against r²SCAN+rVV10": {"on_each_member's_sign": {"agree": 4, "disagree": 0}, "on_each_pair's_order": {"agree": 5, "disagree": 0, "too_close_to_tell": 1}, "mean_difference": 0.425, "mean_absolute_difference_as_percent_of_the_mean_size": 2.3, "mean_absolute_difference_in_changes_between_members_as_percent_of_their_mean_size": 4.3}, "PBEsol against r²SCAN+rVV10": {"on_each_member's_sign": {"agree": 4, "disagree": 0}, "on_each_pair's_order": {"agree": 4, "disagree": 0, "too_close_to_tell": 2}, "mean_difference": 0.85, "mean_absolute_difference_as_percent_of_the_mean_size": 4.7, "mean_absolute_difference_in_changes_between_members_as_percent_of_their_mean_size": 5.8}, "LDA against r²SCAN+rVV10": {"on_each_member's_sign": {"agree": 4, "disagree": 0}, "on_each_pair's_order": {"agree": 4, "disagree": 0, "too_close_to_tell": 2}, "mean_difference": -0.2, "mean_absolute_difference_as_percent_of_the_mean_size": 1.1, "mean_absolute_difference_in_changes_between_members_as_percent_of_their_mean_size": 14.5}, "HSE06 against r²SCAN+rVV10": {"on_each_member's_sign": {"agree": 4, "disagree": 0}, "on_each_pair's_order": {"agree": 4, "disagree": 0, "too_close_to_tell": 2}, "mean_difference": -0.075, "mean_absolute_difference_as_percent_of_the_mean_size": 0.7, "mean_absolute_difference_in_changes_between_members_as_percent_of_their_mean_size": 13.0}}}]}